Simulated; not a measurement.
{"property": "core-level binding energies and their shifts (XPS)", "surface": "bare anatase TiO₂(101)", "species": "GaMe3 (trimethylgallium), adsorbed whole. Its Ga is bonded to 1 O of the surface.", "structure_from": "r²SCAN+rVV10 in our DFT code relaxed it, after a search with a learned potential. It's the lowest structure found in which the adsorbate stays whole, and its reactions, which may lead lower, weren't searched for. In that functional it lies at -1.13 eV from the clean slab and the free adsorbate.", "series": ["Core levels after adsorption of compounds of Ga on bare anatase TiO₂(101), changing the ligands", "Core levels after adsorption of the compounds MMe3 on bare anatase TiO₂(101), changing the central atom M", "Core levels after adsorption of GaMe3 on bare oxides, changing the oxide", "Core levels after adsorption of GaMe3 on bare TiO₂ and SrTiO₃, changing the form and face"], "slab": "The slab was cut from the bulk crystal, with 4 corrugated layers, of which the lowest is held. Its back is bare and relaxed. Here its cell has 96 O, 48 Ti, Ga, 3 C and 9 H in all, on 1.16 nm², which makes 0.86 of the added species per nm².", "definition": "A binding energy is the energy that takes one electron out of that atom's core shell, with the other electrons relaxed and the nuclei held, as in the main line of an X-ray photoelectron spectrum (XPS). It counts from the clean face's vacuum level, with the substrate's own lines held where they are on the clean face, as spectra are aligned in practice. A measured spectrum counts from the sample's Fermi level, and so lies several eV lower, so it's the distances between the lines here, the substrate's included, that compare with one. A shift is this line less the other, so that a positive one is a higher binding energy. Its initial-state part is the change in the depth of the shell's Kohn–Sham level without a hole, and its final-state part is the rest, which is negative where the hole is better screened. Satellites, multiplets and vibrations are left out.", "method": "Plane-wave PAW DFT in VASP 6.6.1, in r²SCAN, HSE06 and PBEsol, all on that one structure, with a cutoff of 450 eV, real-space projectors, Gaussian smearing of 0.05 eV, the Γ point, and the Coulomb kernel cut off across the vacuum. The PAW files are O, Ti_sv, Ga_d, C and H. Each energy is the difference of two self-consistent total energies, with and without the hole (ΔSCF). The hole is spherical and has no spin, and the rest of the core is frozen. The runs have no spin. The electron leaves the slab. Our own classical correction turns the thin slab, with a hole in every cell, into a thick solid with one hole. It treats the hole as a charge in a layered dielectric (after Komsa and Pasquarello, Phys. Rev. Lett. 110, 095505, 2013), whose permittivity is the slab's own answer to a field in r²SCAN. With a hole the bands' fillings are held, with few or no empty bands, so VASP's warnings of too few bands and of their order are expected. The energy is minimised until a step gains under 3 meV, or for at most 16 steps (twice, if those still gain over 30), in PBEsol from the ground state's orbitals, and then in each other functional from the last one's. That aims at the state which grows out of the ground state, though where the hole pulls an empty level down, electrons can drift into it. Charges are Bader's, from critic2, and count the hole's own. They're only a rough guide to a shift, since a hole makes its atom's basin swell, and the border between two atoms of one element moves easily. So a species' gain of Bader electrons overstates what the hole draws from the slab, most of all where its atom is bonded to the surface. A bond here is a distance within about 0.4 Å of the sum of two covalent radii.", "scale": "The calculation gives only differences, so each functional is made to match one measured line of each element, which no shift depends on: Ga 2p3/2 at 1116.4 eV from the Fermi level in gallium (as given by the X-Ray Data Booklet), with HSE06 made to match r²SCAN on GaMe3 gas instead; C 1s at 290.84 eV in CH4 gas (as given by Wang and Chong, 2025); O 1s at 539.9 eV in H2O gas (as given by Ozaki et al., 2016); Ti 2p3/2 at 453.8 eV from the Fermi level in titanium (as given by the X-Ray Data Booklet), with HSE06 made to match r²SCAN on TiCl4 gas instead. ", "known_errors": "Our lab check was on OH, water and small molecules on oxides, half of them on TiO₂. r²SCAN missed 14 measured shifts between two lines of one element in one sample by 0.30 eV on average, or 11% of their mean size (HSE06 by 0.31 eV and PBEsol by 0.29 eV), and by 1.1 at most, and had the right sign in 14 of the 14 of 0.2 eV or more. It missed 4 distances between lines of unlike elements by 0.34 eV on average, or 0.16% (HSE06 by 0.26 eV and PBEsol by 0.53 eV), and by 0.5 at most. That met our own marks. It had no case like this one, with such a species on this sort of substrate, so these values' errors may be larger. The scale of Ga and Ti is set in a metallic crystal, and carries over to other materials less well. On such scales r²SCAN's binding energies of gases were off from measurements by -0.1 to +0.1 eV for Sn, -1.2 to -0.3 eV for Ti, -1.1 to -0.3 eV for Cr, +0.3 to +0.4 eV for Fe and +0.2 to +0.9 eV for Co (at most 0.3%), and no other element was tested. A distance between such a line and another element's has that error too, and shifts between like compounds should be surer. On the molecules by which we chose the PAW files, r²SCAN's shifts differed on average from those of all-electron PySCF, whose whole core relaxes, by 0.04 eV for Ga (2%; 4 molecules; 0.29 eV in the final-state part alone), 0.05 eV for C (1%; 10 molecules; 0.03 eV in the final-state part alone), 0.03 eV for O (2%; 8 molecules; 0.05 eV in the final-state part alone) and 0.09 eV for Ti (3%; 3 molecules; 0.10 eV in the final-state part alone). In tests on a few insulators and semiconductors, a line moved by 0.03 eV on average and 0.16 at most with the holes twice as far apart, at the same coverage (21 holes, in PBEsol); by 0.03 eV on average and 0.10 at most with a thicker slab (9 holes, in PBEsol); by 0.01 eV on average and 0.08 at most with a finer k-mesh (15 holes, in PBEsol); by 0.03 eV on average and 0.13 at most with a cutoff of 600 eV and exact projectors (9 holes, in r²SCAN). Between our thin slabs of one compound, the distance of the substrate's own lines from each other varies by up to about 0.4 eV (0.7 in SrTiO₃). No shift of a surface species from a free molecule was checked against measurements, and such a one also has the error of the face's vacuum level. The lines are for this coverage, and include the field of the species in the other cells. In three PBEsol tests outside metals, a quarter of the coverage moved a line by 0.14 to 0.37 eV, or 14 to 27% of the species' change to the vacuum level. A line also depends on its structure: bonds 0.02 Å shorter moved one molecule's Hf 4f by 0.22 eV.", "substrate": {"about": "Its own lines are of a hole on one atom near the clean slab's middle, which is only 6 Å under its outermost atoms, moved by their initial-state shifts to the mean of that element's atoms there.", "binding_energy_eV": {"Ti 2p3/2": {"r²SCAN": 463.4, "HSE06": 463.7, "PBEsol": 462.98}, "O 1s": {"r²SCAN": 535.58, "HSE06": 535.64, "PBEsol": 535.67}}, "electronic_permittivity_in_the_slab's_middle_in_r²SCAN": 5.3, "change_of_the_vacuum_level_from_the_clean_face's_in_r²SCAN_eV": 0.11}, "lines": [{"line": "Ga 2p3/2", "atom": "Ga1", "which_is": "Ga in GaMe3, bonded to 3 C, and to O of the surface", "atoms_like_it_with_itself": 1, "bond_lengths_ang": {"C": [1.97, 1.99, 1.99], "surface O": [2.14]}, "height_over_the_clean_face's_outermost_heavy_atom_ang": 1.9, "binding_energy_eV": {"r²SCAN": 1121.36, "HSE06": 1121.38, "PBEsol": 1121.24}, "shifts": [{"from": "free GaMe3's Ga bonded to 3 C", "eV": {"r²SCAN": -1.79, "HSE06": -1.78, "PBEsol": -1.83}, "initial-state_part_in_r²SCAN_eV": -0.42, "final-state_part_in_r²SCAN_eV": -1.37}], "in_r²SCAN": {"bader_charge_without_and_with_the_hole_e": [1.35, 1.64], "species'_gain_of_bader_electrons_with_the_hole": 0.17, "correction_for_the_hole's_images_already_included_eV": 3.57}}, {"line": "C 1s", "atom": "C2", "which_is": "C in GaMe3, bonded to 3 H and Ga", "atoms_like_it_with_itself": 3, "bond_lengths_ang": {"H": [1.09, 1.09, 1.1], "Ga": [1.99]}, "height_over_the_clean_face's_outermost_heavy_atom_ang": 1.8, "binding_energy_eV": {"r²SCAN": 288.33, "HSE06": 288.38, "PBEsol": 288.39}, "shifts": [{"from": "free GaMe3's C bonded to 3 H and Ga", "eV": {"r²SCAN": -1.24, "HSE06": -1.22, "PBEsol": -1.29}, "initial-state_part_in_r²SCAN_eV": 0.15, "final-state_part_in_r²SCAN_eV": -1.39}], "in_r²SCAN": {"bader_charge_without_and_with_the_hole_e": [-0.41, -1.24], "species'_gain_of_bader_electrons_with_the_hole": 0.13, "range_of_the_like_atoms'_initial-state_shifts_from_this_one_eV": [-0.27, 0.01], "correction_for_the_hole's_images_already_included_eV": 3.55}}, {"line": "O 1s", "atom": "O3", "which_is": "surface O bonded to 2 Ti, and to Ga of the species", "atoms_like_it_with_itself": 1, "bond_lengths_ang": {"Ti": [1.86, 1.9], "species Ga": [2.14]}, "height_over_the_clean_face's_outermost_heavy_atom_ang": 0.0, "binding_energy_eV": {"r²SCAN": 535.71, "HSE06": 535.75, "PBEsol": 535.8}, "shifts": [{"from": "the substrate's own line", "eV": {"r²SCAN": 0.13, "HSE06": 0.11, "PBEsol": 0.13}, "initial-state_part_in_r²SCAN_eV": -0.01, "final-state_part_in_r²SCAN_eV": 0.14}], "in_r²SCAN": {"bader_charge_without_and_with_the_hole_e": [-1.13, -0.74], "correction_for_the_hole's_images_already_included_eV": 3.21}}], "agreement_of_the_functionals": {"shifts_whose_sign_they_agree_on": 3, "shifts_whose_sign_they_disagree_on": 0, "their_mean_span": "0.05 eV, or 5% of the shifts' mean size"}, "clean_face's_top_atoms'_binding_energies_in_r²SCAN_eV": ["O bonded to 2 Ti, 0.0 Å deep: 535.58", "O bonded to 3 Ti, 0.6 Å deep: 535.92", "O bonded to 3 Ti, 1.4 Å deep: 535.66", "O bonded to 3 Ti, 2.4 Å deep: 536.18"], "structure": {"about": "In Å, with z along the outward normal. The atoms with lines are numbered, and the rest of the species and the slab's nearest atoms follow.", "cell_ang": [[11.325, 0.0, 0.0], [0.0, 10.247, 0.0], [0.0, 0.0, 27.0]], "atoms": ["Ga1 0.00 0.00 0.00", "C2 1.65 1.10 -0.10", "O3 0.00 -0.89 -1.94", "C -0.01 -1.73 0.93", "H -0.01 -1.62 2.01", "H 0.88 -2.32 0.67", "H -0.89 -2.31 0.66", "C -1.65 1.11 -0.10", "H -2.38 0.67 -0.78", "H -1.39 2.14 -0.39", "H -2.15 1.21 0.86", "H 2.15 1.20 0.87", "H 2.39 0.66 -0.77", "H 1.40 2.13 -0.39", "Ti 0.00 -2.54 -2.80", "Ti 0.00 0.28 -3.44", "Ti 1.91 2.56 -2.73", "Ti -1.90 2.56 -2.72", "O 3.78 -0.94 -1.95", "O -3.78 -0.94 -1.95", "O 0.00 -1.62 -4.31", "O -1.88 4.19 -1.89", "O 1.88 4.19 -1.90", "O -1.89 0.63 -3.39", "O 0.00 2.08 -2.65", "O 1.90 0.63 -3.39", "O -3.79 2.06 -2.58", "O 3.79 2.06 -2.58", "O -1.88 -3.04 -2.57", "O 1.89 -3.04 -2.57", "Ti -3.78 0.23 -3.38", "Ti 3.78 0.23 -3.38"]}, "run_times": ["the ground state of a slab in VASP, in PBEsol and then r²SCAN and then HSE06, with its answer to a field (157 atoms): 4,378 s on 16 vCPUs (AMD EPYC).", "a core hole of a slab in VASP, in PBEsol and then r²SCAN and then HSE06, 3 runs (157 atoms): 2,245 to 2,947 s each on 16 vCPUs (AMD EPYC, Intel Xeon)."]}